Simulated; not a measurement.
{"formula": "CoPt3", "space_group": "Pm-3m", "property": "dilute substitutional solute", "of": {"solute": "Si"}, "method": {"name": "r²SCAN supercell, relaxed in a fixed cell and corrected for its strain", "program": "dft", "known_error": "In pure non-magnetic metals, plain r²SCAN missed 22 measured heats of solution by 0.13 eV on average and up to 0.5, 32 changes of volume by 0.6 Å³ and up to 3.8, with transition metals' the worst, and 18 bindings with a vacancy by 0.07 eV and up to 0.2, and all three heats at saturation were 0.3 to 0.7 eV too high; no compound was checked; no magnet was checked in this functional."}, "notes": ["One atom of Si took the place of one of Co or Pt in a ferromagnetic supercell of 48 atoms that repeats every 9.5 Å, and the atoms were relaxed in the fixed cell. Each of two unlike sites was calculated.", "The values leave out spin–orbit coupling.", "The remaining notes are on the crystal's structure and ground state.", "r²SCAN can give a metal moments that are too large, or that the real one lacks, and can choose the wrong order."], "values": {"replaces": "Co", "heat_of_solution_from_its_element_eV": -1.03, "chemical_potential_of_the_replaced_atom_for_that_heat_from_its_element_eV": -0.44, "replaces_at_saturation": "Pt", "heat_of_solution_at_saturation_eV": 1.25, "change_of_volume_Å3_per_solute_atom": 0.5}, "structure": {"cell": {"a": 3.871}, "sites": [["Co", "1a", 0, 0, 0], ["Pt", "3c", 0, 0.5, 0.5]], "relaxed_in": "r²SCAN", "starting_structure": "a measured one from the Crystallography Open Database"}, "ground_state": {"method": "r²SCAN", "program": "dft", "energy_above_hull_meV_per_atom": 0, "magnetic_order": "ferromagnetic"}, "notes_on_the_results": {"notes": ["Its heat of solution on Co is −1.03 eV, counted from Si (space group Fd-3m), so dissolving it gives off heat. That is for the growth of the host that favours the solute most, with a chemical potential, counted from the element at 0 K, of −0.44 eV for Co, in equilibrium with solid Co₂Pt₇ (structure by analogy). The heat would be −0.96 eV on Pt, in the growth that favours each. So those differences needn't be site preferences. The Si prefers the site of Co to that of Pt by 0.11 eV where the host is grown poorest in Co, and the site of Pt to that of Co by 0.08 eV where it is poorest in Pt. At saturation the heat on Pt is 1.25 eV, with chemical potentials, counted from the elements at 0 K, of −2.22 eV for Si and −0.08 eV for Pt, in equilibrium with solid CoPt₂ from Alexandria and solid Pt₅Si₂ from our own calculations. That heat depends on how stable solid CoPt₂ and solid Pt₅Si₂ really are, for which only a predicted structure was used. The higher the heat at saturation, the less dissolves.", "With the Si on Co, relaxing moves the nearest atoms: 12 Pt by 0.01 Å inwards. The Si stays on the site, and as nearest neighbours has 12 Pt at 2.73 Å. By the cell's stress and the host's bulk modulus, each atom of Si would swell the crystal by 0.5 Å³, or 3% of a mean atom's volume. The Si has next to no moment. It changes the crystal's net moment by −2.81 μB.", "On Pt the Si would change the volume by −2.8 Å³, and has 8 Pt at 2.64 Å and 4 Co at 2.81 Å.", "No site between the atoms was calculated. Each cell was relaxed again after the Si had been pushed 0.3 Å off its place, so that no symmetry could hold it. That gained no more than 0.02 eV. A lower form may still have been missed. Zero-point motion and the entropy of vibrations are left out."]}, "run_times": {"this_property": ["Choice of a supercell: 3 s on 16 vCPUs (AMD EPYC).", "r²SCAN single point (4 atoms, 2,592 k-points, spin-polarised): 38 s on 4 vCPUs (AMD EPYC).", "r²SCAN single point, 2 runs (4 atoms, 2,592 k-points, spin-polarised): 53 to 72 s each on 4 vCPUs (AMD EPYC).", "r²SCAN single point, 2 runs (48 atoms, 6×6×6 k-mesh, spin-polarised): 5.0 to 9.4 min each on 16 vCPUs (AMD EPYC).", "r²SCAN relaxation in a fixed cell, 6 runs (48 atoms, 3×3×3 k-mesh, spin-polarised): from 66 s (4 steps) to 3.6 min (5 steps) on 16 vCPUs (AMD EPYC), summing to 13 min.", "Together these used 7.6 vCPU-hours.", "Its runs, timed or not, include those on the perfect crystal, but not any shared ones behind its elements' energies and its competing phases."]}}